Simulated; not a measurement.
{"formula": "SI2O6", "space_group": "C2/c", "property": "band gap", "method": {"name": "HSE06, without phonons or spin–orbit coupling, but for the values that name the coupling", "program": "dft", "known_error": "In our tests on 150 semiconductors to which it gave 1 to 4 eV, HSE06 missed the measured gap by 0.3 eV on average, and was up to about 1 eV too narrow in ionic ones."}, "notes": ["HSE06's band edges were sought on its k-mesh, at points where the ground state's bands lie at or near their edges, and where its own levels pointed to a narrower gap. So a place that symmetry doesn't fix is usually taken from those bands, and is only rough.", "The change that spin–orbit coupling makes to the gap is from HSE06 made self-consistent with it.", "In our tests on 16 gaps under 4 eV, HSE06 with the coupling was 0.2 eV narrower than measured on average, and it can be 1 eV narrower in an ionic crystal.", "Coordinates of k are in the reciprocal axes of the conventional cell."], "structure": {"cell": {"a": 15.198, "b": 4.681, "c": 9.826, "beta": 125.14}, "sites": [["S", "4e", 0, 0.1852, 0.25], ["I", "8f", 0.1635, 0.2898, 0.7531], ["O", "8f", 0.0215, 0.3615, 0.1471], ["O", "8f", 0.0947, 0.0025, 0.3686], ["O", "8f", 0.2159, 0.4902, 0.1417]], "relaxed_in": "r²SCAN+rVV10", "starting_structure": "a calculated one from the Materials Project"}, "values": {"band_gap_eV": 3.08, "gap_type": "indirect", "valence_top_at": "near k = (0, 0.16, 0)", "conduction_bottom_at": "Γ", "least_direct_gap_eV": 3.23, "least_direct_gap_at": "near k = (0.06, 0.03, −0.07)", "band_gap_with_spin_orbit_eV": 2.99, "least_direct_gap_with_spin_orbit_eV": 3.12}, "ground_state": {"method": "r²SCAN+rVV10", "program": "dft", "energy_above_hull_meV_per_atom": 0, "band_gap_eV": 2.22, "band_gap_with_spin_orbit_eV": 2.12, "magnetic_order": "none"}, "notes_on_the_results": {"notes": ["At their nearest, the two edges' k-points lie 0.22 Å⁻¹ apart."]}, "run_times": {"this_property": ["HSE06 single point with band energies, 2 runs (18 atoms): 25 s (24 k-points, bands at 3 k-points) and 40 s (45 k-points, bands at 9 k-points) on 16 vCPUs (AMD EPYC).", "HSE06+SOC single point with band energies (18 atoms, 24 k-points, bands at 3 k-points): 1.9 min on 32 vCPUs (AMD EPYC).", "Together these used 77 vCPU-minutes."]}}